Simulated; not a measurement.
{"formula": "ZnS", "space_group": "P6_3mc", "property": "point defect", "of": {"defect": "Cu on Zn's site", "site": ["Zn", "2b", "1/3", "2/3", 0.2499]}, "method": {"name": "HSE06 supercell at one k-point, with the atoms relaxed from where r²SCAN left them after a search in PBEsol, and corrected for its size, with r²SCAN's changes of energy in a larger supercell of 112 atoms", "program": "VASP 6.6.1, with our DFT code for the band gap and the permittivities, and pydefect 0.10.1 for the correction", "known_error": "Only two deep acceptors' levels were checked, which were 0.06 and 0.13 eV deeper than measured; those tests had no larger supercell and no relaxation in the hybrid."}, "notes": ["Where Cu has a partly filled d or f shell, its levels are less sure, since its starting structures and spins are r²SCAN's, and a hybrid too can misplace such a shell.", "Only the nearest neighbours are listed, so longer bonds may be left out. An element's sites are numbered in the order in which the structure lists them.", "The remaining notes are on the crystal's structure and ground state.", "The gap in r²SCAN is typically 20 to 30% too narrow, by our tests."], "caution": "Some of these results are doubtful; see the notes after them.", "values": {"host_band_gap_eV": 3.4, "stable_charges": [0, -1], "transition_levels": [{"charges": "0/-1", "above_valence_band_eV": 1.03, "below_conduction_band_eV": 2.37}], "capture_of_a_carrier": {"charge_before": 0, "captures": "electron", "zero_phonon_line_eV": 2.37, "relaxation_energy_eV": 0.27, "mean_phonon_energy_meV": 32, "huang_rhys_factor": 8.3, "classical_barrier_to_nonradiative_capture_eV": 4.13, "emission_peak_if_radiative_eV": 2.1, "emission_width_at_300_K_eV": 0.29}}, "measured": ["Measured on ZnS (phase not stated): defect level above the valence band 1.3 eV (for Cu, acceptor, approximate).", "Measured on ZnS (phase not stated): defect level above the valence band 1250 meV (for Cu, acceptor).", "Measured on ZnS (phase not stated): defect level above the valence band 1.2 eV (for Cu, acceptor, approximate).", "Measured on ZnS (phase not stated): defect level above the valence band 1.15 eV (for Cu, singly charged activator (acceptor), optical)."], "structure": {"cell": {"a": 3.809, "c": 12.466}, "sites": [["Zn", "2a", 0, 0, 0], ["Zn", "2b", "1/3", "2/3", 0.2499], ["S", "2a", 0, 0, 0.1871], ["S", "2b", "1/3", "2/3", 0.4375]], "relaxed_in": "r²SCAN", "starting_structure": "a measured one from the Crystallography Open Database"}, "ground_state": {"method": "r²SCAN", "program": "our DFT code", "energy_above_hull_meV_per_atom": 0, "magnetic_order": "none"}, "notes_on_the_results": {"notes": ["Charges from +3 to −3 were calculated, in a supercell of 56 atoms whose images lie 10.1 Å apart. There, at one mean-value k-point, away from Γ, VASP relaxed 55 defect structures with PBEsol, and then, with r²SCAN, the best at each charge that the defect held. A relaxation stops, often at its first step in the second functional, once it is predicted to gain under 4 meV more in the first or 8 meV in the second, and that gain is counted. One that runs out of steps may have up to 50 meV left. The size correction (after Kumagai and Oba) uses a static permittivity of 8.4 to 8.6 by axis. Each of two sites of Zn had its own search through the charges. The numbers here are for the site Zn2, on which the defect costs least in r²SCAN, to within 0.05 eV, at a charge of 0.", "VASP then relaxed the perfect cell and five of the defect's structures in HSE06, on the same lattice. The perfect cell's atoms moved by up to 0.01 Å, which gained 0.00 eV, and the defect's structures were given the same moves beforehand. The valence-band top is the perfect cell's highest level, moved by r²SCAN's step from its k-point to the true top, and the gap of 3.4 eV is HSE06's by our DFT code.", "With r²SCAN, VASP also relaxed the states that are stable or nearly so in a larger supercell, of 112 atoms whose images lie 13.2 Å apart, and corrected them likewise. That changed their energies by −0.02 eV at +1, +0.04 eV at 0 and −0.02 eV at −1. HSE06 wasn't run in that cell, and its energies at those charges are given the same changes.", "As the Fermi level rises through the gap, the defect's charge goes from 0 to −1. (0/−1) lies 1.03 eV above the valence-band top and 2.37 eV below the conduction-band bottom. No positive state was found to be stable in the gap (though the crossing (+1/0) lies only 0.10 eV inside the valence band).", "Counting from the valence-band top, the study from r²SCAN's energies, in the same gap, has (0/−1) at 1.16 eV.", "At a charge of −1, it has 4 S at 2.32 Å, where Zn had 4 S at 2.34 Å. At a charge of 0, with one unpaired electron and 60% of the atoms' spin on one Cu, it has 4 S at 2.27 to 2.33 Å, where Zn had 4 S at 2.34 Å.", "The defect's own relaxation in HSE06 gained 0.04 eV at +3, 0.03 eV at +2, 0.03 eV at +1, 0.02 eV at 0 and 0.02 eV at −1.", "At a charge of 0 the defect can capture an electron from the conduction-band bottom, which frees 2.37 eV. The atoms then move, by 1.5 amu^½ Å in mass-weighted distance, and give 0.27 eV to phonons, so the emission peaks at 2.10 eV. Of that relaxation, 0.12 eV is the correction for the cell's size, mostly for the ions' polarisation beyond it. The motion and its forces are only those within the cell. By the forces that set off that motion, the phonons' mean energy is 32 meV, and so the Huang–Rhys factor is 8.3. That makes the band 0.22 eV wide at half its height in the cold, and 0.29 eV at 300 K. The two states' parabolas cross 4.1 eV up, which is the classical barrier to capture without light. Any error in HSE06's gap passes into these energies. Stiff modes rule the phonons' mean energy, so the Huang–Rhys factor is a lower bound. In our one test, HSE06 put the emission of C in GaN 0.6 eV too low.", "The levels on the other site are only for information, and are from r²SCAN's energies in the first supercell, counted from HSE06's valence-band top. On Zn1 it costs 0.01 eV more in mid-gap, and has (0/−1) at 1.21 eV, though not all of that is settled.", "HSE06 often makes so wide a gap too narrow, by a few tenths of an eV or, in the widest, by over 2 eV, so levels may lie further from one edge or both than is given, and one just inside the true gap may be missed.", "Another form of this crystal is 1 meV per atom lower, so this one may be unstable to a distortion that this supercell can't hold."]}, "run_times": {"this_property": ["Our DFT code, r²SCAN single point (8 atoms, 72 k-points): 7 s on 4 vCPUs (AMD EPYC).", "Our DFT code, HSE06 single point (8 atoms, 72 k-points): 16 s on 16 vCPUs (AMD EPYC).", "Our DFT code, r²SCAN single point with band energies (8 atoms, 192 k-points, bands at 4 k-points): 6 s on 4 vCPUs (AMD EPYC).", "Our DFT code, r²SCAN DFPT Γ-point phonons, permittivity and Born charges with their ground state (8 atoms, 147 k-points, further k-points of its own for the field's response): 23 s on 16 vCPUs (AMD EPYC).", "pydefect, finite-size charge corrections, 67 runs: 2 to 3 s each on 4 vCPUs, summing to 2.6 min.", "Its runs, timed or not, include those on the perfect crystal, and the semilocal search for the defect's structures."]}}